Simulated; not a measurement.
{"formula": "BaCaVO(PO4)2", "space_group": "P2_1/c", "property": "surface energy and band edges", "of": {"face": "(0 0 1)", "termination": "O, with half a plane of O2P2 at 1.35 Å, O at 1.66 Å, Ba at 2.33 Å, O at 2.52 Å and O at 3.11 Å beneath it as cut"}, "method": {"name": "r²SCAN+U (U = 1 eV on V) on a slab", "program": "dft"}, "notes": ["The cut isn't flat, but goes round some atoms.", "The cut breaks 11.6 Ba–O (2.86 to 2.95 Å), 3.9 Ca–O (2.42 Å) and 3.9 V–O (2.01 Å) bonds per nm², for the two new faces together.", "In the slab's middle, the orbitals that have a U started from the crystal's own filling. Near its faces they went on from a thinner slab's, which had started from that too. The free atoms were slightly shaken. The outer ions' other fillings weren't searched, and one may lie lower.", "The slab is bare and stoichiometric. A learned potential (PET-OMat) chose its cut and starting positions, from which r²SCAN+U relaxed it, with its middle held.", "The remaining notes are on the crystal's structure and ground state.", "r²SCAN+U can choose the wrong magnetic order, or give one to a crystal that really has none.", "A U can give moments to a compound with one d electron that really has none, as it does the metal SrVO₃, and VO₂, whose ions really pair."], "caution": "Some of these results are doubtful; see the notes after them.", "values": {"surface_energy_J_per_m2": null, "ionisation_energy_eV": null, "electron_affinity_eV": null}, "structure": {"cell": {"a": 7.307, "b": 7.053, "c": 14.474, "beta": 101.62}, "sites": [["Ba", "4e", 0.1211, 0.2347, 0.0718], ["Ca", "4e", 0.3114, 0.0193, 0.8395], ["V", "4e", 0.3456, 0.5155, 0.8323], ["P", "4e", 0.038, 0.7235, 0.1994], ["P", "4e", 0.3779, 0.7241, 0.9989], ["O", "4e", 0.0033, 0.6179, 0.6268], ["O", "4e", 0.1359, 0.5482, 0.1744], ["O", "4e", 0.1522, 0.7141, 0.7979], ["O", "4e", 0.1615, 0.1793, 0.2806], ["O", "4e", 0.2387, 0.5599, 0.9753], ["O", "4e", 0.2837, 0.5827, 0.4956], ["O", "4e", 0.4536, 0.5301, 0.7457], ["O", "4e", 0.4785, 0.201, 0.4076], ["O", "4e", 0.4868, 0.7208, 0.915]], "relaxed_in": "r²SCAN+U (U = 1 eV on V)", "starting_structure": "a measured one from the Crystallography Open Database", "slab": {"atoms": 112, "thickness_A": 28.4, "surface_cell": {"a": 7.05, "b": 7.31, "gamma": 90.0}}}, "ground_state": {"method": "r²SCAN+U", "program": "dft", "energy_above_hull_meV_per_atom": 0, "magnetic_order": "ferromagnetic", "kind_of_order_is_decided_in_this_method": false}, "notes_on_the_results": {"notes": ["More than 3.5 Å below the face, neighbouring atoms move 0.5 Å against each other as the slab relaxes, so it may no longer be a piece of this crystal. So its figures are unreliable, and none is given as a value.", "The remaining notes are on the crystal's structure and ground state.", "The magnetic order is undecided, since the lowest states are too close to rank with confidence."], "on_the_method": {"known_error": "None applies, since it gives no value."}}, "run_times": {"this_property": ["The learned potential PET-OMat, first guess at the structure, which DFT may not use (56 atoms): 20 s on 4 vCPUs (AMD EPYC).", "The learned potential PET-OMat, screening and relaxations of candidate slabs, 5 runs: from 13 s (at most 96 atoms) to 36 min (at most 200 atoms, 12 faces) on 16 vCPUs (AMD EPYC), summing to 47 min.", "r²SCAN+U relaxation in a fixed cell, 9 runs (spin-polarised): from 77 s (56 atoms, 18 k-points, 7 steps) to 7.9 min (168 atoms, 6 k-points, cell with vacuum, 8 steps) on 16 vCPUs (AMD EPYC), summing to 35 min.", "r²SCAN+U single point, 11 runs (spin-polarised): from 20 s (56 atoms, 18 k-points) to 4.8 min (168 atoms, 6 k-points, cell with vacuum) on 16 vCPUs (AMD EPYC), summing to 21 min.", "r²SCAN+U single point with band energies, 4 runs (spin-polarised): from 24 s (56 atoms, 12 k-points, bands at 1 k-point) to 14 min (168 atoms, 6 k-points, bands at 17 k-points, cell with vacuum) on 16 vCPUs (AMD EPYC), summing to 33 min.", "HSE06 single point with band energies (56 atoms, 12 k-points, bands at 2 k-points, spin-polarised): 77 s on 32 vCPUs (AMD EPYC).", "HSE06 single point, 2 runs (112 atoms, 2 k-points, spin-polarised, cell with vacuum): 54 to 77 min each on 32 vCPUs (AMD EPYC).", "Together these used 106 vCPU-hours.", "These runs were for 3 cuts of its faces together."]}}